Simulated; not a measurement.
{"formula": "Sr2H3I", "space_group": "P-3m1", "property": "orbital make-up of the electronic states", "method": {"name": "r²SCAN, with Löwdin's projections of the states", "program": "our DFT code", "known_error": "In our tests on 61 crystals, our DFT code and VASP agreed within 0.05 eV on a centre and 1 point on a share nine times in ten, but another choice of orbitals often changes a share by 10 to 60% of itself, and typically moves a centre by 0.1 eV, or by 0.3 for an early metal's d and 0.7 for a metal's p."}, "notes": ["Our DFT code projects the states on free atoms' orbitals, made orthogonal by Löwdin's method, and our own script averages over energy, so counts and shares are approximate.", "A shell's centre is the mean energy of the middle 80% of its filled states, over all its element's atoms, and its marks are the means around their 10% and 90% points. Its count includes its share of the bonds, so a formally empty shell has one too.", "Energies are from the valence-band top, and states are counted down to −12 eV, or −17 for I 5p. A shell may have gaps between its marks, so its centre is a mean and needn't be a level. Weight in a distant band can pull a mark far out, and the centre too.", "The shares of the highest filled and the lowest empty state are means over any states that are degenerate with them. Those within 0.3 eV can differ, since a flatter band nearby can outweigh that state.", "The rest of the states lies in shells that aren't named, such as most elements' outer s, or in no orbital, as between the atoms. Most metals' empty p shells aren't projected on, so their neighbours' counts and shares take in part of that weight.", "The empty d shell of Sr is projected on for the shares, and not for the counts.", "The d shell of Sr is wide enough to take in part of the neighbours' states, so its weight in the filled states can be too high.", "These states are calculated without spin–orbit coupling, which would split I 5p.", "The remaining notes are on the crystal's structure and ground state.", "The gap in r²SCAN is typically 20 to 30% too narrow, by our tests."], "structure": {"cell": {"a": 4.237, "c": 7.672}, "sites": [["Sr", "2d", "1/3", "2/3", 0.1785], ["H", "1a", 0, 0, 0], ["H", "2d", "1/3", "2/3", 0.8568], ["I", "1b", 0, 0, 0.5]], "relaxed_in": "r²SCAN", "starting_structure": "a calculated one from the Materials Project"}, "values": {"filled_shells": {"H 1s": {"electrons_per_atom": 1.7, "centre_eV": -2.72, "lower_mark_eV": -4.1, "upper_mark_eV": -1.5}, "I 5p": {"electrons_per_atom": 5.7, "centre_eV": -3.61, "lower_mark_eV": -4.6, "upper_mark_eV": -2.7}}, "shares_within_0.3_eV_of_the_valence_band_top_percent": {"H 1s": 90, "Sr 4d": 7, "I 5p": 1, "the rest": 2}, "shares_within_0.3_eV_of_the_conduction_band_bottom_percent": {"Sr 4d": 73, "H 1s": 2, "I 5p": 1, "the rest": 24}, "shares_of_the_highest_filled_state_percent": {"H 1s": 97, "I 5p": 1, "the rest": 2}, "shares_of_the_lowest_empty_state_percent": {"Sr 4d": 78, "H 1s": 1, "the rest": 21}}, "ground_state": {"method": "r²SCAN", "program": "our DFT code", "energy_above_hull_meV_per_atom": 2, "magnetic_order": "none"}, "run_times": {"this_property": ["Our DFT code, r²SCAN single point with density of states, 2 runs (6 atoms, 196 k-points, 1,800-point k-mesh for the density of states): 13 to 14 s each on 4 vCPUs (AMD EPYC).", "Of these, the runs added for the analysis of the shells (methods run: r²SCAN) used 52 vCPU-seconds.", "Of these, the runs added for the analysis of the band edges (methods run: r²SCAN) used 56 vCPU-seconds.", "A calculation may also rest on runs that weren't added for it."]}}